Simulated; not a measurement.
{"formula": "BaO2", "space_group": "I4/mmm", "property": "the electronic and static permittivities, Born charges and optical vibrations at Γ", "method": {"name": "the dielectric response, starting from the crystal as relaxed in HSE06", "program": "our DFT code", "run_in": "HSE06", "as_run": ["Our DFT code calculated the response to a field and the vibrations at Γ by perturbation theory in HSE06, for the relaxed crystal."], "by_quantity": ["birefringence: HSE06, of the electrons alone, at long wavelengths; in size", "refractive index: HSE06, of the electrons alone, at long wavelengths"], "in_general": "Perturbation theory gives the electronic permittivity and, except in most magnets, the Born charges. Where it can't take the ground state's functional, another stands in. Harmonic vibrations give the ions' part. Against measurements, r²SCAN's electronic permittivity was typically 5% off (HSE06's 2%), at worst 31% high or 66% low, and the top frequency 3%. Across 120 crystals, r²SCAN's static permittivity was typically 4% off below 20, and 21% above. Our DFT code gives the electrons' response and force constants. A repeat uses VASP. Our own scripts take slopes where runs give only forces or Berry phases, impose symmetry and sum rules, find the modes, and apply Gonze and Lee's formulas."}, "notes": ["Our DFT code calculated the response to a field and the vibrations at Γ by perturbation theory in HSE06, for the relaxed crystal."], "structure": {"cell": {"a": 3.804, "c": 6.861}, "sites": [["Ba", "2a", 0, 0, 0], ["O", "4e", 0, 0, 0.3937]], "relaxed_in": "HSE06", "starting_structure": "a measured one from the Crystallography Open Database"}, "values": {"electronic_permittivity": 3.21, "static_permittivity": 15.8, "refractive_index": 1.793, "birefringence": 0.063, "lowest_optical_vibration_at_Γ_in_cm⁻¹": 156, "highest_vibration_at_Γ_without_the_longitudinal_shift_in_cm⁻¹": 960, "highest_vibration_at_Γ_with_the_longitudinal_shift_in_cm⁻¹": 960}, "notes_on_the_results": {"notes": ["Electronic permittivity ε∞, with the ions held: 3.14 in the plane of a and b and 3.36 along c, with a mean of 3.21. Well below the gap and above the vibrations, the mean gives a refractive index of 1.793, and the birefringence is 0.063, with the higher index for a field along c.", "Born charges in e, as means over directions: Ba +2.84, O −1.42.", "Static permittivity, with the ions free and the cell held: 16.3 in the plane of a and b and 14.7 along c, with a mean of 15.8. Of the 12.6 that the ions add to the mean, 8.79 comes from the vibration at 156 cm⁻¹ (kinetic energy 81% O and 19% Ba) and 3.78 from that at 159 cm⁻¹ (81% O and 19% Ba). The polar vibrations' mean frequency, weighted by what each adds and taken over inverse squares, is 157 cm⁻¹.", "Optical vibrations at Γ, without the longitudinal shift, in cm⁻¹: 156* (×2), 159*, 173 (×2), 960. Those marked * are infrared-active. The lowest one's kinetic energy is 81% O and 19% Ba, and the highest one's 100% O. With the field that a long polar wave brings, the polar vibrations reach 356 cm⁻¹ at most, so the highest frequency is still the 960 of one that isn't polar."]}, "run_times": {"this_calculation": ["Our DFT code, HSE06 DFPT Γ-point phonons with their ground state (3 atoms, 7×7×7 k-mesh): 1.9 min on 16 vCPUs (AMD EPYC).", "Our DFT code, HSE06 single point (3 atoms, 5×5×5 k-mesh): 5 s on 16 vCPUs (AMD EPYC).", "Our DFT code, HSE06 DFPT permittivity and Born charges with their ground state (3 atoms, 5×5×5 k-mesh, 6×6×6 k-mesh for the field's response in a reduced basis, 4×4×4 k-mesh for the exact exchange in that response): 1.9 min on 16 vCPUs (AMD EPYC).", "Together these used 61 vCPU-minutes."]}}